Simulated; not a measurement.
{"formula": "Co3CrN4", "space_group": "I-42m", "property": "magnetic ground state among collinear orders", "method": {"name": "r²SCAN", "program": "dft", "known_error": "On metals of V to Ni other than oxides and halides in our tests, it told rightly whether a magnet has a net moment or is an antiferromagnet in 82 of 96, made strong magnets' net moments 14% too large on average, and gave moments to 13 of 22 that have no magnetic order. Its competing phases and elements may have used any of our builds. Put on one zero, their energies agreed within 0.13 meV per atom in nine of ten, but about one magnetic run in fifty ended in another state."}, "notes": ["The moments are spins alone, and a site's is that within a sphere whose radius is about 0.4 of its atom's shortest bond.", "A label such as Co1 counts that element's sites, in the structure's order.", "The polarisation is averaged over about 0.1 eV.", "Moments that are too large can reverse the polarisation's sign, as they do in iron.", "In our tests r²SCAN made most magnetic metals' net moments too large, a few by over half. A weak moment can be several times too large, and even a large one may not be real.", "r²SCAN puts the magnetic metals Cr, Fe and Co too low in energy beside many of their compounds, so this crystal's energy above the hull may be too high."], "caution": "Some of these results are doubtful; see the notes after them.", "structure": {"cell": {"a": 4.291, "c": 8.685}, "sites": [["Co", "2a", 0, 0, 0], ["Co", "4d", 0, 0.5, 0.25], ["Cr", "2b", 0, 0, 0.5], ["N", "8i", 0.2408, 0.2408, 0.3786]], "relaxed_in": "r²SCAN", "starting_structure": "a calculated one from the Alexandria database"}, "values": {"magnetic_order": "ferrimagnetic", "kind_of_order_is_decided_in_this_method": false, "net_moment_μB_per_formula_unit": 1.02, "magnetisation_T": 0.15, "site_moments_μB": {"Co1": -1.6, "Co2": 1.54, "Cr": -0.61}, "spin_polarisation_at_fermi_level_percent": 2, "list_of_orders": [{"order": "the ground state's order (spins opposed in none of the Co1–Cr pairs at 3.03 Å, all of the Co1–Co2 pairs at 3.05 Å and none of the Co2–Co2 pairs at 4.34 Å)", "energy_meV_per_magnetic_atom": 0}, {"order": "spins opposed in all of the Co1–Cr pairs at 3.03 Å, half of the Co1–Co2 pairs at 3.05 Å and none of the Co2–Co2 pairs at 4.34 Å (0.9 μB on Cr)", "energy_meV_per_magnetic_atom": 0.8}, {"order": "spins opposed in all of the Co1–Cr pairs at 3.03 Å, all of the Co1–Co2 pairs at 3.05 Å and none of the Co2–Co2 pairs at 4.34 Å (1.1 μB on Cr)", "energy_meV_per_magnetic_atom": 5.8}, {"order": "Co opposed to Cr (spins opposed in all of the Co1–Cr pairs at 3.03 Å, none of the Co1–Co2 pairs at 3.05 Å and none of the Co2–Co2 pairs at 4.34 Å) (1.2 μB on Co)", "energy_meV_per_magnetic_atom": 69}]}, "ground_state": {"method": "r²SCAN", "program": "dft", "energy_above_hull_meV_per_atom": 123}, "notes_on_the_results": {"notes": ["By their coarse meshes of k-points, the list's energies can be several meV off.", "The magnetic order is undecided, since the lowest states are too close to rank with confidence. One of them has opposed spins and no net moment, and the values are for another. Spins are parallel out to 3.03 Å, and opposed in all of the Co1–Co2 pairs at 3.05 Å and in all of the Co2–Cr pairs at 3.05 Å.", "This is the lowest state found from 18 collinear starts. The list's distances and energies, per Co or Cr atom, are from rougher runs with fewer k-points, on the structure relaxed from parallel spins. Some spins of a parallel start turned over by themselves, so there is no relaxed parallel state to compare with. The list leaves out further states, from +13.9 up."]}}